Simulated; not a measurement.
{"formula": "Ga2S3", "space_group": "Imm2", "property": "relaxed structure and formation energy", "method": {"name": "r²SCAN", "program": "dft", "known_error": "On compounds other than oxides and halides in our tests, it missed measured formation enthalpies by 0.06 eV per atom and volumes by 1.6% on average. Its competing phases and elements may have used one too. Put on one zero, their energies agreed within 0.13 meV per atom in nine of ten, but about one magnetic run in fifty ended in another state."}, "notes": ["A learned potential took the relaxation's first steps, and DFT finished it. No distortion of lower symmetry was looked for, except any that an order of spins or orbitals brings, so the crystal may be unstable against one.", "The hull is built from a list of measured and predicted phases of these elements, in the same method. Most of those were relaxed by a learned potential and then loosely by DFT, which in a few left the potential's cell as it was.", "A label such as S1 counts that element's sites, in the structure's order.", "The formation energy is relative to α-Ga and orthorhombic S₈.", "The relaxed crystal is itself among the listed phases, one from the Materials Project.", "The gap in r²SCAN is typically 20 to 30% too narrow, by our tests."], "structure": {"cell": {"a": 3.677, "b": 11.139, "c": 5.365}, "sites": [["Ga", "4d", 0, 0.1592, 0], ["S", "2a", 0, 0, 0.2434], ["S", "4d", 0, 0.3337, 0.236]], "relaxed_in": "r²SCAN", "before_relaxation": {"source": "a calculated one from the Alexandria database", "space_group": "Imm2", "cell": {"a": 3.708, "b": 11.25, "c": 5.435}, "sites": [["Ga", "4d", 0, 0.1594, 0], ["S", "2a", 0, 0, 0.2415], ["S", "4d", 0, 0.3339, 0.2353]]}}, "values": {"formation_energy_eV_per_atom": -0.81, "energy_above_hull_meV_per_atom": 0, "cohesive_energy_eV_per_atom": 3.72, "band_gap_eV": 1.95, "gap_is_direct": false, "least_direct_gap_eV": 2.08, "density_g_per_cm3": 3.56, "volume_Å3_per_atom": 21.97, "magnetic_order": "none", "dimensions_of_bonding": 3, "is_polar": true, "nearest_neighbours_Å": {"Ga–S": 2.2}, "neighbours": {"Ga": "4 S (1 at 2.20 and 3 at 2.32 Å) [GaS₄ tetrahedron, angles 105 to 113°]", "S1": "2 Ga at 2.20 Å (107° apart)", "S2": "3 Ga at 2.32 Å"}, "shortest_distances_of_other_pairs_Å": {"Ga–Ga": 3.55}, "lowest_mixture_of_other_formulas": [{"formula": "Ga7S10", "space_group": "R32", "share_of_atoms": 0.971, "formation_energy_eV_per_atom": -0.804, "structure_is_by_analogy": true}, {"formula": "S", "share_of_atoms": 0.029}], "energy_above_that_mixture_meV_per_atom": -29}, "measured": ["Measured on Ga2S3 (monoclinic, Cc): band gap 3.05 eV (single crystal, 300 K, thermoreflectance).", "Measured on Ga2S3 (Cc): band gap 3.2 eV.", "Measured on Ga2S3 (Cc): cohesive energy 3.92 eV per atom (heats of formation).", "Measured on Ga2S3 (Cc): density 3.65 g/cm³ (298 K).", "Measured on Ga2S3 (monoclinic, wurtzite superstructure, Cc): density 3.77 g/cm³.", "Measured on Ga2S3 (β): density 3.63 g/cm³ (300 K).", "Measured on Ga2S3 (Cc): formation enthalpy -122.8 kcal/mol (298 K).", "Measured on Ga2S3 (Cc): formation enthalpy -516 kJ/mol (298 K, thermochemical tables).", "Measured on Ga2S3 (α, monoclinic, Cc): optical gap 3.44 eV.", "Measured on Ga2S3 (α): optical gap 3.42 eV (77 K).", "Measured on Ga2S3 (Cc): volume 21.34 Å³/atom (294 K, diffraction)."], "notes_on_the_results": {"notes": ["Through its 4 S, Ga shares corners with 7 Ga (Ga–S–Ga 105 to 111°).", "Another structure of this formula, a measured one (COD 8101056) in space group Cc, lies 3 meV per atom below the crystal, which counts as a tie, and has nearly the same volume.", "No moments survive from a start with parallel spins.", "The band gap is indirect, from the zone-boundary point k = (0, 1, 0) to Γ. The least direct gap lies at Γ. Here k is in the reciprocal axes of the conventional cell."]}, "run_times": {"relaxation_and_ground_state": ["The learned potential PET-MAD, first guess at the structure, which DFT may not use (5 atoms): 10 s on 4 vCPUs (AMD EPYC).", "r²SCAN single point, 2 runs (5 atoms): 8 s (72 k-points, spin-polarised) and 9 s (360 k-points) on 4 vCPUs (AMD EPYC).", "r²SCAN relaxation (5 atoms, 72 k-points, 5 steps): 8 s on 4 vCPUs (AMD EPYC).", "r²SCAN single point with band energies, 2 runs (5 atoms, 72 k-points): 5 s (bands at 8 k-points) and 10 s (bands at 108 k-points) on 4 vCPUs (AMD EPYC).", "Together these used 3.3 vCPU-minutes."]}}